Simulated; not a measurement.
{"title": "A matched pair for the selective deposition of HfO₂: HfCp(NMe₂)₃, with no inhibitor, on TiN(100) and on SiO₂", "precursor": "HfCp(NMe₂)₃ [(cyclopentadienyl)tris(dimethylamido)hafnium]", "series": ["Selective deposition: HfCp(NMe₂)₃ [(cyclopentadienyl)tris(dimethylamido)hafnium], with no inhibitor, on two surfaces. The first is each member in turn, and the second is amorphous SiO₂ with 4.1 OH per nm²", "Selective deposition: each precursor, with no inhibitor, on two surfaces. The first is bare TiN(100), and the second is amorphous SiO₂ with 4.1 OH per nm²"], "method": "Plane-wave PAW DFT, on periodic slabs. Learned potentials quenched any glass and proposed the poses and paths, and r²SCAN+rVV10 refined the lowest, so it gives the structures, bond lengths and charges. The other functionals' energies are single points on those structures, with hybrids only where the slab has a gap. A lower pose or path may exist, and only a few sorts of first reaction were searched.", "known_errors": "Such calculations failed our test of whether they predict a measured selectivity. A kinetic rule, which we fixed beforehand, turned their energies into a call of growth on one surface, on the other, or with no selectivity. It was right for 22 of 50 published cases (44%), where always saying “no selectivity” is right for 25. Of the 25 selective cases it got 6 and had 3 backwards, and it called 9 of the other 25 selective. Where all the functionals agreed it was right for 19 of 38. On 24 further cases it got 11, as does that same guess. This tests the slabs, the energies and that rule together, and says nothing of any one energy's accuracy. The simpler comparisons of rates that are given here weren't tested themselves, and neither they nor the methods' agreement should be read as a forecast of whether or where a film grows. Each surface is one small, ideal patch, which is taken to stay as it is. A rate is that of the most reactive site that was found, however scarce, so a face with few such sites can seem as reactive as one with many. Steps, grain boundaries, dirt, later reactions, the precursor's decomposition in the gas and the growth of nuclei are left out, so a ratio of first steps' rates isn't a film's selectivity. This method's transition states missed our check against measurements: r²SCAN+rVV10 put 18 of 19, mostly of small molecules on silicon and metals, lower against the gas than experiments do, and was off by 0.38 eV on average (76% of their mean size, or 3.7 decades in a rate at 250 °C), and rev-vdW-DF2 by 0.30 eV (59%). A second check judged r²SCAN+rVV10's mean errors by pass marks that we fixed beforehand. Its measurements are mostly of small molecules, and its desorptions mostly of weakly bound ones, near 200 K. The 55 free-energy barriers to desorption from metals were 22% off, mostly too high, which passes, but is no better than guessing one value for all (rev-vdW-DF2 was 30% off, mostly too low, and misses). Without Au and Ag r²SCAN+rVV10's error is 32%, which would miss. The 31 on bare oxides and graphite were 18% off, which passes (rev-vdW-DF2 was 29% off, and misses). The 20 prefactors of desorption were 1.5 decades off, mostly too high, which only just passes, but is no better than guessing one value for all. The 16 free-energy barriers to a first reaction on metals were 26% off, mostly too low, which misses (rev-vdW-DF2 was 26% off, mostly too low, and misses). The 14 free-energy barriers to a layer's decomposition on metals were 51% off, mostly too high, which misses, and is no better than guessing one value for all (rev-vdW-DF2 was 50% off, and misses). The worst was four times too high, in a perfect layer that left its fragments no free site, and 3 more layers gave no value. The 10 chances that a precursor reacts at a collision were 4.2 decades off, too high in 8, which misses, and is no better than guessing one value for all (rev-vdW-DF2 was 4.0 decades off, too high in 8, and misses). About half of those references are our estimates from the dose that saturates a face, whereas the calculation is for its best site. The 12 chances that H₂ or CH₄ reacts at a collision with a metal were 1.6 decades off, too high in 12, which passes (rev-vdW-DF2 was 1.0 decades off, too high in 10, and passes). The 43 full layers' densities were 27% off, which misses. On metals the outcome was right for 42 of 43 molecules that react on heating, and 18 of 27 that leave whole, which misses. Another 5 of its slowest cases hadn't ended. No rate was checked for a precursor of Mo, Ru or Hf, on a native oxide, or for any precursor on a layer. The SiO₂ slab isn't in its lowest form. The values here count from the slab as it was prepared, unless they say otherwise.", "definitions": "Energies are electronic ones, in eV, with no zero-point term. A binding energy, a top and a reaction energy count from the surface and the molecule apart, and are negative where they lie lower. A reaction's top is its highest saddle, or what stands in for one, and its products may lie higher still. Its barrier is that top above the whole molecule's bound state, as it's given. No barrier was searched between that state and the gas or a path's start, so the desorption barrier is taken as the binding's size. A reaction's values are those of the site where its path was followed, and its product may lie lower at another. A table of the fastest reaction's rates takes each method's own fastest at each temperature. A star marks what is bound to the surface, and ·H a molecule or ligand that has taken up a hydrogen.", "rates": {"about": "Rates are by transition-state theory, from each named method's energies on r²SCAN+rVV10's structures, with a value for each temperature. The spread is the range of the methods' logarithms. rev-vdW-DF2 and optB88-vdW are close kin, so their agreement shows little. Gases are ideal, with their translation, rigid rotation, symmetry number and spin. Calculated vibrations are r²SCAN+rVV10's harmonic ones, of the whole molecule and of the surface's light atoms that it engages. A small imaginary one counts as real, and any under 50 cm⁻¹ is raised to that. Estimated vibrations come from a rule of ours, which turns a gas's rigid motions into soft vibrations and is fitted to calculated ones, so their prefactors are only typical ones. On 919 calculated states, most of them outside that fit, it misses the free energy's thermal part by 12% on average (about 13-fold in a rate at 280 °C), and by far more with bulky ligands, so it's shifted to match a like calculated state where there is one. Every site is taken to cover 0.2 nm², to match the calculated one, to ignore its neighbours and to trap each molecule that strikes it while it's empty. Desorption follows from that by detailed balance. “At once” marks a constant over kT/h, about 10¹³ s⁻¹, where this theory fails and no spread is given. A reaction's rate is how fast an unreacted site is converted for good, if that were its only reaction. A product can fall back until its by-product leaves, or until a further step uses it up, which is assumed to take a second. Only the time that a site spends unreacted is counted, so a rate can exceed that step's. The rate includes the wait for a molecule, so it can't exceed the collisions, and methods that all reach that limit may still differ on the barrier. Tunnelling, other conformers and a weakly bound molecule's free gliding are left out, so the spread isn't the whole error. These are single steps on an ideal face, and not rates of growth.", "celsius": [150, 250, 350], "pressures_Pa": {"precursor": 10}}, "surfaces": {"TiN(100)": {"is": "bare TiN(100)", "work_function_eV": {"r²SCAN+rVV10": 2.79}}, "SiO₂": {"is": "amorphous SiO₂ with 4.1 OH per nm²", "note": "This is one patch of 1.5 nm² of one glass, whose sites differ from each other and from other patches'. It has strained small rings, and hollows about 5 Å deep.", "slab's_band_edges_from_the_vacuum_eV": {"r²SCAN+rVV10": {"highest_filled": -8.15, "lowest_empty": -1.93}, "HSE06-D3(BJ)": {"highest_filled": -9.09, "lowest_empty": -1.75}}}}, "precursor_on_the_clean_surfaces": {"TiN(100)": {"cell": "1.16 nm², 104 atoms before the gas, 3×3 k-points and 510 eV", "doubts": ["Some of these results are doubtful; see the notes after them."], "whole_molecule": {"held_by": "1 bond between its Hf and the face's N and 3 bonds between its N and the face's Ti", "shortest_distances_Å": {"its Hf to the face's N": 2.29, "its N to the face's Ti": 2.27}, "its_most_stretched_bond": "Hf–N, by 13%", "bader_charge_of_the_bound_molecule_e": -0.29, "binding_energy_eV": {"r²SCAN+rVV10": -2.13, "rev-vdW-DF2": -1.65, "optB88-vdW": -1.96, "spread": "0.48 eV (23%)"}, "vibrations": "calculated", "desorption": {"log10_prefactor_per_second_at_250_C": 23.2, "log10_rate_constant_per_second": {"r²SCAN+rVV10": [-0.7, 3.9, 7.0], "rev-vdW-DF2": [5.0, 8.5, 10.8], "optB88-vdW": [1.4, 5.5, 8.4], "spread": [5.7, 4.6, 3.8]}}}, "fastest_reaction_by_r²SCAN+rVV10_at_250_C": {"equation": "HfCp(NMe₂)₃ → Hf(C₅H₅)(NMe₂)₂* + NMe₂*", "doubts": ["Some of these results are doubtful; see the notes after them."], "sort": "scission of its Hf–NMe₂ bond", "lengths_at_its_top_Å": {"Hf–N, parting": 3.79}, "bader_charge_of_the_gas's_atoms_at_its_end_e": -0.37, "barrier_eV": {"r²SCAN+rVV10": 0.88, "rev-vdW-DF2": 0.88, "optB88-vdW": 0.89, "spread": "0.01 eV (1%)"}, "reaction_energy_eV": {"r²SCAN+rVV10": -2.65, "rev-vdW-DF2": -2.19, "optB88-vdW": -2.49, "spread": "0.46 eV (17%)"}, "vibrations": "calculated", "log10_prefactor_per_second_at_250_C": 12.7, "notes_on_the_results": {"doubts": ["One of its bonds parts where no saddle was located, so its saddle is that of another stage.", "On its path the molecule comes near its periodic image, so the values include that contact.", "Its reaction energy is that of a lower form of the product, to which no way was calculated."]}}, "log10_rate_of_the_fastest_reaction_per_site_per_second": {"r²SCAN+rVV10": [2.3, 3.8, 2.5], "rev-vdW-DF2": [1.4, -0.1, -1.3], "optB88-vdW": [2.2, 2.7, 1.1], "spread": [0.9, 3.9, 3.8]}, "other_reactions": [{"equation": "HfCp(NMe₂)₃ → C₁₁H₂₂HfN₃* + H*, by C–H scission, with the H going to the face's N", "doubts": ["Some of these results are doubtful; see the notes after them."], "r²SCAN+rVV10": {"reaction_energy_eV": -1.15}, "notes_on_the_results": {"doubts": ["At 250 °C its product mostly falls back.", "On its path the molecule comes near its periodic image, so the values include that contact.", "Its reaction energy is that of a lower form of the product, to which no way was calculated."]}}], "notes_on_the_results": {"doubts": ["The bound molecule comes within 3.0 Å of its periodic image, so its energy includes that contact."]}}, "SiO₂": {"cell": "1.45 nm², 101 atoms before the gas, 1×1 k-points and 540 eV", "doubts": ["Some of these results are doubtful; see the notes after them."], "whole_molecule": {"held_by": "1 hydrogen bond between its N and the face's H", "shortest_distances_Å": {"its N to the face's H": 1.6}, "its_most_stretched_bond": "Hf–N, by 5%", "bader_charge_of_the_bound_molecule_e": 0.15, "binding_energy_eV": {"r²SCAN+rVV10": -1.3, "rev-vdW-DF2": -1.15, "optB88-vdW": -1.51, "HSE06-D3(BJ)": -1.37, "ωB97M-V": -1.32, "spread": "0.36 eV (28%)"}, "vibrations": "calculated", "desorption": {"log10_prefactor_per_second_at_250_C": 20.6, "log10_rate_constant_per_second": {"r²SCAN+rVV10": [6.2, 9.0, 10.9], "rev-vdW-DF2": [8.0, 10.4, 12.0], "optB88-vdW": [3.7, 6.9, 9.1], "HSE06-D3(BJ)": [5.4, 8.3, 10.3], "ωB97M-V": [6.0, 8.8, 10.7], "spread": [4.3, 3.5, 2.9]}}}, "fastest_reaction_by_r²SCAN+rVV10_at_250_C": {"equation": "O–H* + HfCp(NMe₂)₃ → O–Hf(C₅H₅)(NMe₂)₂* + HNMe₂", "sort": "exchange of its NMe₂ with the face's O–H", "lengths_at_its_top_Å": {"O–H, parting": 1.85, "H–N, forming": 1.02, "Hf–O, forming": 2.92}, "barrier_eV": "Its top lies below the bound state that is given.", "reaction_energy_with_the_by_product_in_the_gas_eV": {"r²SCAN+rVV10": -1.74, "rev-vdW-DF2": -1.66, "optB88-vdW": -1.95, "HSE06-D3(BJ)": -1.9, "ωB97M-V": -1.85, "spread": "0.29 eV (17%)"}, "desorption_barrier_of_the_by_product_eV": {"r²SCAN+rVV10": 0.58, "rev-vdW-DF2": 0.46, "optB88-vdW": 0.57, "HSE06-D3(BJ)": 0.44, "ωB97M-V": 0.62, "spread": "0.18 eV (31%)"}, "vibrations": "calculated"}, "log10_rate_of_the_fastest_reaction_per_site_per_second": {"r²SCAN+rVV10": [4.1, 4.1, 4.0], "rev-vdW-DF2": [4.1, 4.1, 4.0], "optB88-vdW": [4.1, 4.1, 4.0], "HSE06-D3(BJ)": [4.1, 4.1, 4.0], "ωB97M-V": [4.1, 4.1, 4.0], "spread": [0.0, 0.0, 0.0]}, "other_reactions": [{"equation": "O–H* + HfCp(NMe₂)₃ → O–Hf(NMe₂)₃* + CpH", "doubts": ["Some of these results are doubtful; see the notes after them."], "r²SCAN+rVV10": {"reaction_energy_with_the_by_product_in_the_gas_eV": -0.67}, "notes_on_the_results": {"doubts": ["Another proposed path, which might be lower, came to nothing in DFT."]}}], "notes_on_the_results": {"doubts": ["One of its paths starts from a minimum at about -1.8 eV in r²SCAN+rVV10, which lies below the bound molecule but wasn't counted as whole. A molecule that settles there is held more firmly, and may face higher barriers, than is given."]}}}, "comparison": {"about": "These are calculated steps on ideal slabs, and no forecast of whether or where a film grows, even where the methods agree. A rule that we built on such steps called 22 of 50 published cases of selective deposition rightly (44%), where always saying “no selectivity” gets 25. What follows comes from the same states as the rates above. The precursor's uptake is how often an empty site gains it for at least a second. Where the bound molecule stays that long, every collision is assumed to count, less any that a calculated saddle before that state turns back. Otherwise it's the collisions times the chance of its likeliest reaction that leaves its central atom there. It has a range where a product can fall back or carry that atom off, or where the whole molecule, if it ignored its neighbours, would fill most sites but leaves within a second, as the further step that uses that state up takes a second or no time. Where r²SCAN+rVV10 has a by-product leave within that second, its calculated exit is the further step, and gives no range.", "log10_of_the_precursor's_uptake_on_TiN(100)_over_that_on_SiO₂": {"r²SCAN+rVV10": [0.0, -0.1, -1.6], "rev-vdW-DF2": [-2.6, -4.1, -5.3], "optB88-vdW": [-0.1, -1.4, -3.0], "spread": [2.6, 4.0, 3.7]}, "at_250_C": "By r²SCAN+rVV10, on TiN(100) the precursor is taken up by reacting (HfCp(NMe₂)₃ → Hf(C₅H₅)(NMe₂)₂* + NMe₂*), at about 10^4 s⁻¹. On TiN(100) part of that reaction's way has no calculated top, so the rate may be too high. On SiO₂ the precursor is taken up by reacting (O–H* + HfCp(NMe₂)₃ → O–Hf(C₅H₅)(NMe₂)₂* + HNMe₂), at about 10^4 s⁻¹. Its calculated uptake is within tenfold on the two by r²SCAN+rVV10, but at least tenfold faster on SiO₂ by rev-vdW-DF2 and optB88-vdW. It's over 1 s⁻¹ on both by r²SCAN+rVV10 and optB88-vdW."}, "run_times": {"about": "Measured hours of all the calculations that this pair draws on, most of which other records share. A card is a GPU.", "programs": ["dft", "dft", "PET-MAD-S 1.6.0", "dft-python", "simple-dftd3 1.7"], "r²SCAN+rVV10": {"core_hours": 759.98, "card_hours": 0.47}, "rev-vdW-DF2": {"core_hours": 30.57}, "optB88-vdW": {"core_hours": 32.4}, "HSE06-D3(BJ)": {"core_hours": 2.48, "card_hours": 0.08}, "ωB97M-V": {"core_hours": 16.42, "card_hours": 0.17}, "searches, and other runs": {"core_hours": 178.72, "card_hours": 0.08}}}